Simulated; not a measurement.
{"formula": "Rb3Na(CO3)2", "space_group": "P-3m1", "property": "orbital make-up of the electronic states", "method": {"name": "r²SCAN, with Löwdin's projections of the states", "program": "our DFT code", "known_error": "In our tests on 61 crystals, our DFT code and VASP agreed within 0.05 eV on a centre and 1 point on a share nine times in ten, but another choice of orbitals often changes a share by 10 to 60% of itself, and typically moves a centre by 0.1 eV, or by 0.3 for an early metal's d and 0.7 for a metal's p."}, "notes": ["Our DFT code projects the states on free atoms' orbitals, made orthogonal by Löwdin's method, and our own script averages over energy, so counts and shares are approximate.", "A shell's centre is the mean energy of the middle 80% of its filled states, over all its element's atoms, and its marks are the means around their 10% and 90% points. Its count includes its share of the bonds, so a formally empty shell has one too.", "What a shell has below the lowest energy that is counted, as in the 2s bands of N, O and F, is left out, so its count can be short.", "Energies are from the valence-band top, and states are counted down to −12 eV, or −17 for Rb 4p. A shell may have gaps between its marks, so its centre is a mean and needn't be a level. Weight in a distant band can pull a mark far out, and the centre too.", "The shares of the highest filled and the lowest empty state are means over any states that are degenerate with them. Those within 0.3 eV can differ, since a flatter band nearby can outweigh that state.", "These states are calculated without spin–orbit coupling, which would split Rb 4p.", "The remaining notes are on the crystal's structure and ground state.", "The gap in r²SCAN is typically 20 to 30% too narrow, by our tests."], "caution": "Some of these results are doubtful; see the notes after them.", "structure": {"cell": {"a": 5.751, "c": 6.892}, "sites": [["Rb", "1a", 0, 0, 0], ["Rb", "2d", "1/3", "2/3", 0.2847], ["Na", "1b", 0, 0, 0.5], ["C", "2d", "1/3", "2/3", 0.7157], ["O", "6i", 0.2035, 0.7965, 0.7143]], "relaxed_in": "r²SCAN", "starting_structure": "a calculated one from the Alexandria database"}, "values": {"filled_shells": {"Rb 4p": {"electrons_per_atom": 6.0, "centre_eV": -9.66, "lower_mark_eV": -10.1, "upper_mark_eV": -9.0}, "C 2p": {"electrons_per_atom": 1.4, "centre_eV": -5.73, "lower_mark_eV": -6.4, "upper_mark_eV": -5.6}, "O 2p": {"electrons_per_atom": 4.9, "centre_eV": -2.9, "lower_mark_eV": -6.7, "upper_mark_eV": -0.6}}, "shares_within_0.3_eV_of_the_valence_band_top_percent": {"O 2p": 98, "the rest": 2}, "shares_within_0.3_eV_of_the_conduction_band_bottom_percent": {"O 2p": 1, "the rest": 99}, "shares_of_the_highest_filled_state_percent": {"O 2p": 100}, "shares_of_the_lowest_empty_state_percent": {"the rest": 100}}, "ground_state": {"method": "r²SCAN", "program": "our DFT code", "energy_above_hull_meV_per_atom": 13, "magnetic_order": "none"}, "notes_on_the_results": {"notes": ["The highest energy at which Rb 4p holds most of the states is −9.29 eV, and the next band begins 1.15 eV above that.", "The rest of the states lies in shells that aren't named, such as most elements' outer s, or in no orbital, as between the atoms. At the conduction-band bottom it is so large that the named shells are a poor description. Most metals' empty p shells aren't projected on, so their neighbours' counts and shares take in part of that weight."]}, "run_times": {"this_property": ["Our DFT code, r²SCAN single point with density of states (12 atoms, 100 k-points, 968-point k-mesh for the density of states): 14 s on 16 vCPUs (Intel Xeon)."]}}